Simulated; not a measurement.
{"formula": "ThPtH", "space_group": "P2_1/m", "property": "plasma frequency and Fermi velocity", "method": {"name": "r²SCAN", "program": "The DFT code and BoltzTraP2 26.3.1", "known_error": "In our tests on 28 metals, its plasma frequencies missed the measured ones by 13% in the median and were mostly too high, most of all in the magnets Fe and FeSn, at 1.7 and 2.6 times the measured."}, "notes": ["BoltzTraP2 interpolated the bands from 559 irreducible k-points. The sums over the Fermi surface are at 300 K, without spin–orbit coupling. The plasma frequency is Drude's, unscreened. All electrons are taken to have one mean free path λ, which isn't calculated. Correlations that make electrons heavier are left out."], "structure": {"cell": {"a": 3.873, "b": 4.014, "c": 6.856, "beta": 102.46}, "sites": [["Th", "2e", 0.1693, 0.25, 0.2926], ["Pt", "2e", 0.3883, 0.25, 0.8594], ["H", "2e", 0.7465, 0.25, 0.5029]], "relaxed_in": "r²SCAN", "starting_structure": "a calculated one from the Alexandria database"}, "values": {"plasma_frequency_eV": 4.56, "rms_fermi_velocity_1e5_m_per_s": 5.86, "resistivity_times_mean_free_path_1e-16_ohm_m2": 14.7, "lowest_plasma_frequency_eV": 3.73, "highest_plasma_frequency_eV": 5.24, "resistivity_times_mean_free_path_along_best_axis_1e-16_ohm_m2": 11.2, "resistivity_times_mean_free_path_along_worst_axis_1e-16_ohm_m2": 20.9}, "ground_state": {"method": "r²SCAN", "program": "dft", "energy_above_hull_meV_per_atom": 0, "magnetic_order": "none"}, "notes_on_the_results": {"notes": ["The plasma frequency is 5.24 eV along b, 4.59 at 2° from a and 3.73 at 2° from the normal to the ab plane, with a root mean square of 4.56. On their own k-mesh, these sums have 0.40 states per eV and atom at the Fermi level.", "The resistivity times λ is 11.2 × 10⁻¹⁶ Ω m² along b, 14.9 at 7° from a and 20.9 at 7° from the normal to the ab plane, with a harmonic mean of 14.7."]}, "run_times": {"this_property": ["r²SCAN single point with band energies (6 atoms, 420 k-points, bands at 218 k-points): 15 s on 4 vCPUs (AMD EPYC).", "r²SCAN single point with band energies, 2 runs (6 atoms, 420 k-points): 7 s (bands at 320 k-points) and 23 s (bands at 559 k-points) on 16 vCPUs (Intel Xeon).", "BoltzTraP2, band interpolation and Boltzmann transport, 2 runs (6 atoms, 4 bands): 5 s (218 irreducible k-points) and 5 s (559 irreducible k-points) on 4 vCPUs (AMD EPYC).", "Together these used 9.7 vCPU-minutes."]}}